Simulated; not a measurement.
{"formula": "FeAs3O9", "space_group": "Cc", "property": "altermagnetism and spin splitting", "method": {"name": "r²SCAN+U (U = 2.5 eV on Fe)", "program": "dft", "known_error": "Its classing of a given order agreed with a second analysis for all 137 antiferromagnets in our tests, and r²SCAN overstated the largest splitting by 40% in the one metal that we set against photoemission (Yang et al., arXiv:2405.12575)."}, "notes": ["These values belong to the calculated collinear order, which may well not be the real one, and another order would have others.", "A mean splitting is over a k-mesh with points where symmetry allows no splitting, which in our tests made it typically 5% too low, and can hide most of a small one.", "The remaining notes are on the crystal's structure and ground state.", "In our tests on oxides, the gap in r²SCAN with a U missed measured ones by 0.5 eV on average, and was about as often too wide as too narrow.", "r²SCAN+U can choose the wrong magnetic order, or give one to a crystal that really has none."], "structure": {"cell": {"a": 13.671, "b": 6.713, "c": 9.796, "beta": 127.26}, "sites": [["Fe", "4a", 0, 0.2339, 0], ["As", "4a", 0.132, 0.105, 0.8184], ["As", "4a", 0.2386, 0.454, 0.724], ["As", "4a", 0.3665, 0.0793, 0.6778], ["O", "4a", 0.0164, 0.1055, 0.829], ["O", "4a", 0.1256, 0.0507, 0.1839], ["O", "4a", 0.1426, 0.345, 0.7632], ["O", "4a", 0.1506, 0.3857, 0.0702], ["O", "4a", 0.2601, 0.2688, 0.6186], ["O", "4a", 0.2785, 0.0911, 0.0129], ["O", "4a", 0.3644, 0.4708, 0.4084], ["O", "4a", 0.4031, 0.029, 0.3538], ["O", "4a", 0.4758, 0.1673, 0.6714]], "relaxed_in": "r²SCAN+U (U = 2.5 eV on Fe)", "starting_structure": "a calculated one from the Alexandria database"}, "values": {"is_altermagnet": true, "largest_spin_moment_within_a_sphere_μB": 4.06, "wave_type": "d", "mean_splitting_in_the_top_1_eV_of_filled_states_eV": 0.024, "mean_splitting_in_the_bottom_1_eV_of_empty_states_eV": 0.021, "largest_splitting_in_those_filled_states_eV": 0.135, "is_clearly_below_other_sorts_of_order": false, "best_other_order_less_best_altermagnet_meV_per_magnetic_atom": 0.3}, "ground_state": {"method": "r²SCAN+U", "program": "dft", "energy_above_hull_meV_per_atom": 23, "magnetic_order": "antiferromagnetic"}, "notes_on_the_results": {"notes": ["In the calculated order, spins are opposed in all of the Fe–Fe pairs at 5.50 Å and in all at 5.82 Å. The real crystal's pattern can be another.", "It is an altermagnet, of d-wave type. No translation or inversion takes one spin's atoms to the other's, but a glide reflection does. So the two spins' bands are split, with a sign that changes across two surfaces through Γ. Of the orders that were searched, the best that isn't an altermagnet lies within 0.5 meV per Fe of it, which is too close to rank. That compares the best order of each sort on the structure and k-points of the search's rougher runs, and so leaves out what each gains by relaxing. An order that alternates from cell to cell is no altermagnet. For each of the 5 distinct ways to double the cell, the one that is most like this order was also run, with no atom moved from this order's own relaxed structure. The lowest of those, which alternates across the (2 0 −1) planes, lies 1.9 meV per Fe higher. The energy that is given for the best other order counts the lowest of the doubled cells too.", "The splittings leave out spin–orbit coupling, and are between each band and the same band of the other spin at its k-point. The largest splitting found in the top 1 eV of the filled states is 0.13 eV, between −0.43 and −0.30 eV from the valence top, at a point near k = (0.33, 0.22, −0.33). Bands are paired in order of energy, which understates a splitting where they cross. Here k is in the reciprocal axes of the conventional cell."]}, "run_times": {"this_property": ["r²SCAN+U single point, 6 runs (spin-polarised): from 52 s (26 atoms, 96 k-points) to 81 s (52 atoms, 48 k-points) on 16 vCPUs (AMD EPYC), summing to 6.8 min."]}}